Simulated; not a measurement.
{"formula": "SrEuAg2S2F2", "space_group": "P4mm", "property": "plasma frequency and Fermi velocity", "method": {"name": "r²SCAN", "program": "The DFT code and BoltzTraP2 26.3.1", "known_error": "In our tests on 28 metals, its plasma frequencies missed the measured ones by 13% in the median and were mostly too high, most of all in the magnets Fe and FeSn, at 1.7 and 2.6 times the measured."}, "notes": ["BoltzTraP2 interpolated the bands from 324 irreducible k-points. The sums over the Fermi surface are at 300 K, without spin–orbit coupling. The plasma frequency is Drude's, unscreened. All electrons are taken to have one mean free path λ, which isn't calculated. Correlations that make electrons heavier are left out.", "r²SCAN puts europium's filled 4f states too high, so the real crystal may be a semiconductor, with no Fermi surface.", "These are the figures of the magnetic order that is given, and can change much with that order.", "The remaining notes are on the crystal's structure and ground state.", "r²SCAN can make the volume of a compound of divalent Eu 5% too small.", "r²SCAN can choose the wrong magnetic order in a metal."], "caution": "Some of these results are doubtful; see the notes after them.", "structure": {"cell": {"a": 4.041, "c": 9.114}, "sites": [["Ag", "2c", 0.5, 0, 0], ["Sr", "1a", 0, 0, 0.3468], ["Eu", "1b", 0.5, 0.5, 0.6622], ["S", "1a", 0, 0, 0.8026], ["S", "1b", 0.5, 0.5, 0.1966], ["F", "2c", 0.5, 0, 0.5049]], "relaxed_in": "r²SCAN", "starting_structure": "a calculated one from the Open Quantum Materials Database"}, "values": {"plasma_frequency_eV": 0.86, "rms_fermi_velocity_1e5_m_per_s": 1.33, "resistivity_times_mean_free_path_1e-16_ohm_m2": 193, "lowest_plasma_frequency_eV": 0.65, "highest_plasma_frequency_eV": 0.94, "resistivity_times_mean_free_path_along_best_axis_1e-16_ohm_m2": 157, "resistivity_times_mean_free_path_along_worst_axis_1e-16_ohm_m2": 366, "spin_polarisation_of_current_percent": 9}, "ground_state": {"method": "r²SCAN", "program": "dft", "energy_above_hull_meV_per_atom": 31, "magnetic_order": "ferromagnetic", "kind_of_order_is_decided_in_this_method": false}, "notes_on_the_results": {"notes": ["The plasma frequency is 0.94 eV in the ab plane and 0.65 along c, with a root mean square of 0.86.", "The resistivity times λ is 157 × 10⁻¹⁶ Ω m² in the ab plane and 366 along c, with a harmonic mean of 193.", "The mean plasma frequency is 0.63 eV for the majority spin and 0.58 eV for the minority spin, which add in squares. In these sums the two spins have 0.28 and 0.02 states per eV and atom, with root-mean-square velocities of 1.01 and 3.80 × 10⁵ m/s. With one relaxation time, the current's spin polarisation is 9%, in favour of the majority spin.", "In this method it has few carriers, whose number rests on a slight overlap of the bands, so these figures are only rough.", "The remaining notes are on the crystal's structure and ground state.", "The magnetic order is undecided, since the lowest states are too close to rank with confidence.", "r²SCAN puts europium's filled 4f states too high, which often closes a gap, and then makes its magnetic order unreliable. In that functional the crystal's electrons nearly fill whole bands, so the real one may well be a semiconductor."]}, "run_times": {"this_property": ["r²SCAN single point with band energies, 5 runs (8 atoms, 576 k-points, spin-polarised): from 12 s (bands at 60 k-points) to 54 s (bands at 324 k-points) on 16 vCPUs, summing to 2.6 min.", "BoltzTraP2, band interpolation and Boltzmann transport, 3 runs (8 atoms, 9 bands): from 3 s (60 irreducible k-points) to 4 s (324 irreducible k-points) on 4 vCPUs (AMD EPYC), summing to 11 s.", "Together these used 43 vCPU-minutes."]}}